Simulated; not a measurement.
{"material": "amorphous SiO₂/largely crystalline HfO₂ with an oxide layer of 75% Al and 25% Te", "family": "dipole layers between amorphous silica and largely crystalline hafnia", "design": {"dopant": "Al", "codopant": "Te", "share": 25}, "added_cations_1e14_per_cm2": {"Al": 5.44, "Te": 1.81}, "method": "Learned potentials made this structure. NEP89 quenched the two films, and PET-MAD relaxed them, and then, with every mass set to 25 u, melted the middle of the stack at 5000 K, held it at 3200 K for 4.5 ps, cooled it to 1400 K in 9 ps and then to 100 K, and relaxed it. r²SCAN at 500 eV (PAW, Γ point, dipole correction) then relaxed it for up to 12 steps, towards 0.12 eV/Å. Atoms tagged 0 stayed where the potentials put them, and those tagged 2 moved as one body. The undoped stacks' and crystalline oxides' values were calculated beforehand in the DFT code, with the same PAW files. A threshold shift is the vacuum step of a blank, which is the same stack with a layer of HfO₂, less this stack's.", "check_against_measurements": "This method missed its check: for six elements, differences between mean shifts were 0.32 V off, where 0.25 was allowed and predicting no change gives 0.44. That supports a large change's direction, and not its size. The other quantities are unchecked. Measured with Al alone, in other stacks: +40 mV for each 10¹⁴/cm² (Suarez-Segovia et al., IEEE Electron Device Letters), and +0.12 V for 0.56 nm of its oxide (Zheng et al., IEEE Transactions on Electron Devices, 2022). No measured shift was compared for Te.", "limits": "There is no silicon channel, gate metal or fixed charge, and the layer was put at the interface by hand. The potentials have no explicit long-range electrostatics. PET-MAD's energies favour large dipoles more than r²SCAN's do, so it probably exaggerates differences between layers. The slab's free faces can set its gap. The melt's height is fixed by an assumed volume for each oxide, which the added thickness mostly repeats.", "note": "This is one small glass. Its step scatters from glass to glass by 0.6 to 1.2 V, depending on the layer, so only the mean of many is a prediction. A state's shares are as the DFT code divides it among the atoms, and another division would give other shares.", "zero_of_the_shifts": "The blank only adds HfO₂ to HfO₂, which should shift nothing, yet its vacuum step lies 0.26 ± 0.05 V from that of the stack with no layer, for an unknown cause. So the zero of these shifts is unsure by about that much, and those from the blank were mostly more negative than the measured ones. This layer's mean shift is negative from the blank and positive from the stack with no layer, so the calculation doesn't show which way it moves a threshold.", "threshold_shift_of_all_cells_V": {"mean": -0.056, "standard_error": 0.079, "cells": 127, "mean_from_the_stack_with_no_layer": 0.21}, "r2SCAN": {"vacuum_step_hafnia_less_silica_eV": -0.387, "slab_gap_eV": 3.167, "highest_filled_state_shares": {"O": 0.95, "Si": 0.0, "Hf": 0.04, "Te": 0.01, "Al": 0.0}, "lowest_empty_state_shares": {"O": 0.49, "Si": 0.03, "Hf": 0.0, "Te": 0.47, "Al": 0.01}, "threshold_shift_V": -0.579, "largest_force_left_eV_per_angstrom": 0.112, "dopants": {"Al": {"effective_coordination_number": 4.21, "oxygen_bond_angstrom": 1.803, "share_of_its_oxygens_on_Si": 0.67, "share_of_its_oxygens_on_Hf": 0.52}, "Te": {"effective_coordination_number": 2.68, "oxygen_bond_angstrom": 1.879, "share_of_its_oxygens_on_Si": 0.5, "share_of_its_oxygens_on_Hf": 0.33}}, "Si_O_Si_bridges": 37, "oxygens_on_one_Si": 23, "O_O_bonds": 0}, "HSE06_on_that_structure": {"vacuum_step_hafnia_less_silica_eV": -0.461, "slab_gap_eV": 4.176}, "structure_from_the_learned_potentials": {"cell_angstrom": [10.5, 10.5, 29.0], "elements": "O Si Si Si O O O Si O O O O O O O Si O O Si Si O O Si O O Si O O Si O Si O Si O Si O O O Si O O O O O Si Si O O O Si O O O O Si O O Si O O O O O Si O Si O Si Si Si O O O O Hf O O O Hf Hf O Hf O Hf Hf O O Hf O O O O Hf O O O O Hf Hf O O O Hf O O Hf O O O O Hf O Hf Hf O O Hf Hf Hf O O O O O O O O O Hf O O Hf Hf Hf Hf O O O O Hf O O O O O O O Te Al O Al Al O O O Al O Al Te O O O O Al O", "tags": "000101011001010100111011011100010111100000010000100101010111101011000101121212111112222212121112122222221121222112121211212212111121221211222111111111111111111111111", "positions_angstrom": [[7.743, 0.365, 5.669], [9.655, 6.299, 8.288], [7.18, 1.645, 6.544], [10.366, 6.632, 11.107], [1.966, 5.513, 5.871], [2.886, 4.045, 9.849], [10.245, 7.582, 7.503], [1.693, 8.994, 10.328], [2.808, 9.036, 11.622], [6.762, 8.245, 5.475], [7.498, 1.3, 8.122], [10.08, 9.731, 14.015], [8.402, 5.485, 7.637], [6.525, 8.367, 12.184], [0.429, 5.288, 8.209], [8.583, 10.4, 14.023], [3.124, 0.401, 6.896], [3.268, 7.054, 7.633], [3.177, 1.52, 14.797], [4.087, 4.792, 10.652], [9.465, 3.195, 15.988], [9.973, 4.476, 5.918], [5.913, 7.246, 13.125], [4.34, 7.432, 13.473], [5.882, 6.712, 7.462], [8.838, 3.126, 14.421], [2.855, 0.868, 13.385], [7.206, 9.984, 10.198], [1.796, 0.036, 7.765], [5.55, 1.588, 6.345], [4.544, 6.226, 8.22], [0.588, 10.141, 10.687], [3.195, 3.532, 8.312], [9.286, 6.66, 9.83], [0.265, 3.569, 11.94], [1.665, 3.552, 12.716], [9.726, 3.232, 13.12], [1.057, 1.199, 8.66], [6.973, 10.341, 8.671], [4.412, 6.795, 5.335], [4.245, 4.676, 7.838], [9.366, 8.758, 5.483], [4.045, 2.17, 8.421], [7.209, 3.204, 14.074], [7.913, 9.271, 6.064], [8.308, 4.665, 6.24], [7.144, 5.593, 5.436], [2.264, 9.379, 8.811], [2.661, 3.08, 15.135], [2.872, 6.86, 6.056], [5.365, 10.351, 8.313], [4.503, 6.225, 9.861], [7.734, 9.245, 7.712], [5.235, 0.138, 11.859], [6.051, 6.814, 5.85], [0.232, 2.363, 10.86], [7.751, 3.126, 6.214], [6.658, 9.952, 11.729], [7.69, 9.482, 14.983], [6.512, 5.754, 12.541], [1.711, 8.664, 14.335], [1.903, 3.441, 7.3], [1.141, 7.477, 10.481], [0.908, 4.65, 6.777], [3.867, 5.04, 12.207], [3.225, 8.758, 17.915], [0.64, 10.018, 6.794], [0.274, 8.526, 6.303], [4.538, 0.976, 7.463], [1.132, 1.165, 10.289], [1.712, 7.989, 5.665], [7.862, 0.092, 12.597], [0.731, 5.124, 17.185], [2.185, 5.794, 21.844], [0.151, 2.236, 19.337], [10.158, 2.299, 21.637], [6.997, 1.998, 16.634], [2.186, 9.294, 21.846], [6.369, 2.832, 18.418], [7.367, 5.943, 18.898], [6.232, 4.37, 19.855], [0.823, 5.684, 19.131], [9.362, 5.83, 18.818], [3.652, 9.293, 23.244], [6.316, 0.55, 22.142], [7.431, 2.301, 21.844], [4.903, 5.799, 21.66], [6.316, 7.548, 22.142], [8.182, 3.671, 11.019], [4.946, 0.547, 23.616], [5.613, 4.546, 15.287], [7.762, 4.05, 23.661], [8.375, 8.676, 16.68], [2.302, 0.63, 15.859], [0.743, 3.996, 20.074], [7.428, 9.3, 21.847], [9.722, 10.486, 16.725], [3.651, 2.293, 23.244], [8.908, 2.298, 23.225], [10.201, 7.548, 23.591], [7.76, 0.551, 23.66], [10.157, 5.797, 21.637], [3.65, 5.793, 23.242], [4.903, 9.299, 21.661], [3.512, 7.793, 19.196], [2.732, 3.809, 17.136], [2.503, 7.543, 23.66], [6.238, 1.057, 19.519], [2.504, 4.043, 23.66], [4.947, 7.545, 23.617], [1.072, 0.543, 22.125], [8.986, 8.74, 18.663], [0.922, 9.8, 15.802], [1.072, 4.043, 22.122], [1.589, 9.066, 17.74], [2.503, 0.543, 23.665], [9.249, 5.228, 16.648], [8.908, 5.797, 23.224], [4.414, 6.11, 19.639], [5.384, 6.007, 17.88], [10.202, 4.045, 23.593], [8.947, 1.988, 18.44], [10.199, 0.548, 23.592], [4.947, 4.047, 23.618], [0.983, 7.505, 19.989], [4.904, 2.3, 21.661], [4.601, 3.137, 17.606], [3.175, 5.469, 15.75], [0.148, 9.186, 19.436], [10.0, 7.688, 15.669], [2.186, 2.292, 21.846], [4.864, 6.446, 16.03], [1.071, 7.544, 22.122], [8.907, 9.298, 23.224], [2.682, 4.796, 13.761], [7.43, 5.799, 21.845], [9.813, 7.352, 12.432], [7.647, 4.313, 17.657], [7.762, 7.548, 23.659], [6.316, 4.049, 22.143], [10.157, 9.298, 21.637], [1.476, 2.525, 17.926], [6.224, 7.224, 19.993], [5.484, 3.923, 10.527], [4.764, 1.621, 14.975], [4.042, 10.153, 18.283], [8.792, 1.386, 14.711], [7.088, 4.999, 10.591], [2.705, 7.921, 13.097], [3.852, 8.095, 16.591], [0.056, 7.866, 13.941], [8.794, 1.607, 16.674], [7.784, 6.778, 17.026], [1.682, 6.464, 13.335], [6.634, 9.552, 17.4], [5.982, 2.742, 15.358], [0.84, 0.486, 19.964], [6.954, 5.062, 14.212], [5.792, 9.754, 19.044], [2.861, 5.106, 18.815], [2.683, 1.162, 10.692], [8.655, 5.05, 14.699], [0.129, 5.054, 11.294], [3.527, 0.308, 11.918], [6.438, 6.873, 14.636]]}, "structure_after_r2SCAN": {"cell_angstrom": [10.5, 10.5, 29.0], "elements": "O Si Si Si O O O Si O O O O O O O Si O O Si Si O O Si O O Si O O Si O Si O Si O Si O O O Si O O O O O Si Si O O O Si O O O O Si O O Si O O O O O Si O Si O Si Si Si O O O O Hf O O O Hf Hf O Hf O Hf Hf O O Hf O O O O Hf O O O O Hf Hf O O O Hf O O Hf O O O O Hf O Hf Hf O O Hf Hf Hf O O O O O O O O O Hf O O Hf Hf Hf Hf O O O O Hf O O O O O O O Te Al O Al Al O O O Al O Al Te O O O O Al O", "tags": "000101011001010100111011011100010111100000010000100101010111101011000101121212111112222212121112122222221121222112121211212212111121221211222111111111111111111111111", "positions_angstrom": [[7.743, 0.365, 5.669], [9.655, 6.299, 8.288], [7.18, 1.645, 6.544], [10.404, 6.696, 11.089], [1.966, 5.513, 5.871], [2.901, 4.053, 9.85], [10.245, 7.582, 7.503], [1.739, 9.04, 10.338], [2.902, 9.088, 11.572], [6.762, 8.245, 5.475], [7.498, 1.3, 8.122], [10.196, 9.878, 13.896], [8.402, 5.485, 7.637], [6.642, 8.46, 12.159], [0.429, 5.288, 8.209], [8.698, 10.534, 13.942], [3.124, 0.401, 6.896], [3.268, 7.054, 7.633], [3.326, 1.616, 14.739], [4.111, 4.802, 10.639], [9.612, 3.314, 15.895], [9.973, 4.476, 5.918], [6.029, 7.326, 13.069], [4.454, 7.488, 13.422], [5.882, 6.712, 7.462], [8.924, 3.241, 14.354], [2.989, 0.997, 13.315], [7.278, 9.999, 10.176], [1.796, 0.036, 7.765], [5.55, 1.588, 6.345], [4.544, 6.226, 8.22], [0.654, 10.195, 10.727], [3.195, 3.532, 8.312], [9.304, 6.696, 9.823], [0.347, 3.649, 11.899], [1.707, 3.653, 12.741], [9.75, 3.306, 13.01], [1.057, 1.199, 8.66], [6.973, 10.341, 8.671], [4.412, 6.795, 5.335], [4.245, 4.676, 7.838], [9.366, 8.758, 5.483], [4.045, 2.17, 8.421], [7.293, 3.316, 14.037], [7.913, 9.271, 6.064], [8.308, 4.665, 6.24], [7.144, 5.593, 5.436], [2.264, 9.379, 8.811], [2.829, 3.178, 15.083], [2.872, 6.86, 6.056], [5.365, 10.351, 8.313], [4.508, 6.241, 9.853], [7.734, 9.245, 7.712], [5.314, 0.201, 11.802], [6.051, 6.814, 5.85], [0.338, 2.45, 10.816], [7.751, 3.126, 6.214], [6.748, 10.039, 11.706], [7.829, 9.583, 14.889], [6.598, 5.832, 12.465], [1.835, 8.823, 14.22], [1.903, 3.441, 7.3], [1.176, 7.531, 10.465], [0.908, 4.65, 6.777], [3.929, 5.09, 12.188], [3.379, 8.918, 17.789], [0.64, 10.018, 6.794], [0.274, 8.526, 6.303], [4.538, 0.976, 7.463], [1.189, 1.206, 10.282], [1.712, 7.989, 5.665], [7.942, 0.236, 12.531], [0.886, 5.264, 17.064], [2.372, 5.986, 21.702], [0.305, 2.419, 19.237], [10.345, 2.49, 21.496], [7.141, 2.125, 16.571], [2.373, 9.486, 21.705], [6.571, 2.958, 18.36], [7.534, 6.098, 18.79], [6.385, 4.538, 19.745], [0.991, 5.865, 18.997], [9.53, 5.956, 18.696], [3.839, 9.485, 23.102], [6.503, 0.742, 22.0], [7.618, 2.493, 21.703], [5.091, 5.991, 21.518], [6.503, 7.74, 22.001], [8.24, 3.79, 10.917], [5.134, 0.739, 23.475], [5.695, 4.67, 15.206], [7.949, 4.242, 23.519], [8.51, 8.815, 16.607], [2.449, 0.727, 15.791], [0.927, 4.181, 19.938], [7.616, 9.491, 21.706], [9.862, 10.637, 16.647], [3.839, 2.484, 23.102], [9.096, 2.49, 23.083], [10.388, 7.74, 23.45], [7.947, 0.743, 23.518], [10.344, 5.989, 21.495], [3.838, 5.985, 23.1], [5.09, 9.49, 21.519], [3.678, 7.938, 19.057], [2.92, 3.921, 17.081], [2.691, 7.734, 23.519], [6.409, 1.163, 19.458], [2.691, 4.235, 23.518], [5.134, 7.736, 23.476], [1.259, 0.735, 21.983], [9.132, 8.879, 18.58], [1.047, 9.918, 15.72], [1.259, 4.235, 21.981], [1.742, 9.205, 17.63], [2.69, 0.735, 23.523], [9.406, 5.345, 16.562], [9.096, 5.989, 23.083], [4.581, 6.254, 19.512], [5.551, 6.176, 17.755], [10.389, 4.237, 23.451], [9.08, 2.155, 18.364], [10.386, 0.74, 23.451], [5.134, 4.239, 23.477], [1.14, 7.69, 19.854], [5.092, 2.492, 21.52], [4.811, 3.258, 17.505], [3.287, 5.596, 15.697], [0.298, 9.366, 19.32], [10.176, 7.883, 15.598], [2.373, 2.484, 21.705], [4.976, 6.584, 15.926], [1.258, 7.736, 21.981], [9.094, 9.489, 23.083], [2.76, 4.896, 13.746], [7.618, 5.99, 21.704], [9.862, 7.432, 12.407], [7.79, 4.458, 17.561], [7.949, 7.74, 23.517], [6.503, 4.241, 22.001], [10.344, 9.49, 21.496], [1.636, 2.658, 17.824], [6.397, 7.397, 19.858], [5.518, 3.952, 10.514], [4.911, 1.696, 14.925], [4.199, 10.304, 18.157], [8.89, 1.507, 14.648], [7.085, 5.066, 10.533], [2.823, 7.994, 13.056], [3.98, 8.251, 16.454], [0.163, 8.024, 13.858], [8.937, 1.74, 16.6], [7.962, 6.913, 16.911], [1.768, 6.574, 13.304], [6.78, 9.709, 17.301], [6.069, 2.873, 15.345], [1.001, 0.67, 19.827], [7.059, 5.157, 14.157], [5.925, 9.885, 18.937], [3.031, 5.246, 18.704], [2.748, 1.199, 10.637], [8.769, 5.149, 14.605], [0.208, 5.13, 11.256], [3.61, 0.368, 11.86], [6.584, 6.973, 14.563]]}, "run_times": ["melt and quench of 2 cells with the learned potential PET-MAD, 64 runs (165 atoms): 1,908 to 4,987 s each on 4 vCPUs (AMD EPYC, Intel Xeon).", "r²SCAN relaxation, 128 runs (165 atoms): 108 to 736 s each on 16 vCPUs (AMD EPYC, Intel Xeon).", "HSE06 single point, 4 runs (165 atoms): 373 to 729 s each on 16 vCPUs (AMD EPYC, Intel Xeon)."]}